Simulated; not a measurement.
{"property": "capture of carriers at a defect's level", "host": "β-Si₃N₄", "formula": "Si3N4", "space_group": "P6_3/m", "defect": "Mg on a site of Si next to O on a site of N", "symbol": "Mg_Si–O_N", "level": "(-2/-3)", "lies_on": "site 1 of N's 2 kinds (3 Si at a mean 1.73 Å in the crystal)", "method": "Every value is calculated by DFT, and not measured, in our plane-wave PAW DFT code. Each is under its method's name: the screened hybrid HSE06; DD-r²SCAN, which is r²SCAN with a share of 1/ε∞ = 0.248 of unscreened exact exchange; the middle-range hybrid HISS; or plain r²SCAN, whose gap is too narrow. The cell has 168 sites, on r²SCAN's lattice, with one mean-value k-point and smooth cutoffs centred on 510 eV (HSE06 and HISS) and 540 eV (DD-r²SCAN and r²SCAN). Each charge's start came from a search of many sites, shapes and spins in r²SCAN and HSE06, on an earlier build. HSE06 relaxed those starts. To find two states that a downhill path joins, one charge's structure is then given the other charge and relaxed. Each method relaxed both states at those spins, and followed each along the line through the minima, with closed shells kept unpolarised. Lower electronic states were searched for at both minima's structures, and not at the other points. The points take a looser SCF tolerance than the default, which moved a test's energy by under 0.2 meV. Where the carrier leaves its orbital on the defect, the difference of the two curves is extended as a straight line. Levels have Kumagai and Oba's correction (Phys. Rev. B 89, 195205), and count from that method's own band edges. The ions beyond the cell are added, as a second vibration that a point charge displaces, to the relaxation energies, Huang–Rhys factors, light, barriers and cross-sections. Cross-sections follow Alkauskas, Yan and Van de Walle (Phys. Rev. B 90, 075202), on each method's anharmonic curves. All take HSE06's electron–phonon coupling with the bands within 26 meV of the edge, uncorrected for the cell's charge, and a point charge's Sommerfeld factor at HSE06's harmonic mean mass. That analysis is by our own code. There is no spin–orbit coupling, dispersion term, vibrational entropy or narrowing of the gap by vibrations.", "lab_check": {"result": "This kind missed most of the marks that were set before it was compared with measurements. Only its levels passed. The figures are HSE06's, mostly for Si, Ge and GaN, and no gate oxide or silicon nitride was checked.", "levels": "Passed in HSE06 and DD-r²SCAN, and missed in the other two. 55 of 57 were found, and missed by 0.13 eV on average (10% of the gap), and by up to 0.67. DD-r²SCAN's missed by 0.13, HISS's by 0.18 and r²SCAN's by 0.28. Differences within a host missed by 0.14 eV, which is 90% of their mean size, though those over 0.2 eV had the right sign in 93% of pairs. The only three in oxides (Ga₂O₃ and ZnO) were all about 0.4 eV too shallow (34 to 71% of their depth). HSE06's gaps of GaN and AlN are 8% too narrow, and the other hybrids' 5 to 16% too wide. Oxides' gaps may be further off.", "relaxation_energies": "Missed. 20 were too large by 0.17 eV on average (53% of the measured mean), as an offset and not a factor, and the other hybrids' were larger still. In GaN about 0.07 eV of that comes from how the measured ones are defined. Changes within a host were good to 28%, and those over 0.1 eV had the right sign in 96% of pairs. Ten phonon energies were 37% too low, largely as they leave out the ions beyond the cell.", "light": "Missed. All 16 energies were too low, by 0.45 eV on average (17%; DD-r²SCAN's missed by 12% and HISS's by 11%) and by up to 1.3 in ZnO, though changes over 0.2 eV within a host all had the right sign. Ten widths in GaN were within 11% on average, but their order was unreliable.", "cross_sections": "Missed badly. 30 of 44 got a value. The 16 that release under three times their relaxation energy were off by a median factor of 10, and by up to 10⁵. The other 14 were off by a median factor of about 6,000, and by up to 10¹⁰ or more, nearly all too low, as were all 7 at attractive centres.", "barriers": "Missed. The cross-sections' own had a value for only 11, which missed by 0.02 eV on average, or as much as their size. Of the 16 classical barriers on the curves, 8 were under 0.1 eV, and the rest were 0.12 to 2.3 eV. So a high barrier or a small cross-section here doesn't show that the real capture is slow."}, "known_error": "A random sample, of 69 levels of 25 defects, was repeated in HSE06 in a cell about twice as large, at one k-point. In gaps over 2 eV the levels moved by 0.3% of the gap on average, the relaxation energies by 1.5% of their mean and the barriers by 5% of theirs. In narrower gaps those were 1.3%, 7% and 27%, the last mostly in a few cases. Cross-sections typically moved under twofold, but at worst by over 10⁵ (in Ge). By the later, fuller set of those repeats, about one in nine distances between the minima, and one in seven Huang–Rhys factors, moved by 10% or more. Searching 26 crossings in all coordinates changed their barriers by about 20% of their mean, and lowered 5 by over 0.1 eV. In a small cell, VASP's HSE06 repeated 172 sums of the two relaxation energies to 0.3% of their mean in the wider gaps, and to 0.5% in the narrower. In one more it ended in another electronic state, and was 55% higher. A barrier that rests on an extended curve is rough. Searching 61 defects again, with three times the random moves, found a lower state at 7 of their 183 stable charges (4%).", "definitions": "Q is the mass-weighted distance along the straight line from the higher charge's minimum (x = 0) to the lower's (x = 1). A charge's relaxation energy is its energy at the other's structure above its own minimum. Its phonon energy is from the cell's curvature along Q about that minimum, and its Huang–Rhys factor counts the phonons in its relaxation. A barrier on the curves is the least classical energy at which the two states meet, with the carrier at its band's edge. Tunnelling or a crossing off the line can make a real activation energy far lower, and a repulsive centre's field adds to it. Marcus's is (released − λ)²/4λ, for the mean relaxation energy λ, where the two are within twofold. A capture is inverted if it releases more than the final charge's relaxation energy. Light's energies are vertical ones, between the level and that band's edge. They're given where they lie in the gap and both charges keep the carrier on the defect, and don't show that it glows. A width is at half height, for a Gaussian. It takes one vibration along the line for all those in the cell, and so is narrower than they would give wherever soft and stiff ones both take part. A cross-section is for direct capture by many phonons alone, into one final structure, and is the coefficient over √(3kT/m), with the density-of-states mass. It leaves out capture through excited or hydrogen-like states, other vibrations, Auger capture and light, so a real one can be far larger. The carrier is taken to be in its band, though many oxides trap holes by themselves. A host's atom between the sites, with an empty site beside it, has sometimes just swung aside by about 1 Å, with its bonds whole. A small v is a vacancy.", "notes_with_values_in_HSE06_unless_they_name_another_method": ["Some of these results are doubtful; see the notes after them."], "band_gap_eV": {"HSE06": 5.77, "DD-r²SCAN": 6.95, "HISS": 6.62, "r²SCAN": 4.99}, "level_above_valence_band_eV": {"HSE06": 5.64, "DD-r²SCAN": 6.39, "HISS": 6.34, "r²SCAN": 5.07}, "distance_between_the_minima_u½Å": {"HSE06": 2.39, "DD-r²SCAN": 1.83, "HISS": 1.8, "r²SCAN": 2.44}, "longest_move_of_an_atom_Å": {"HSE06": 0.23, "DD-r²SCAN": 0.22, "HISS": 0.24, "r²SCAN": 0.24}, "part_of_each_relaxation_energy_from_ions_beyond_the_cell_eV": 0.21, "states": [{"charge": -2, "net_spin_μB": 1, "structure_in_HSE06": "One O lies on a 3-fold site of N, with 2 Si at 1.65 to 1.72 Å and 1 Mg at 1.97 Å. One Mg lies on a 4-fold site of Si, with 3 N at 1.93 to 1.95 Å and 1 O at 1.97 Å. Those two atoms are 1.97 Å apart.", "relaxation_energy_eV": {"HSE06": 2.03, "DD-r²SCAN": 1.91, "HISS": 1.93, "r²SCAN": 2.03}, "phonon_energy_meV": {"HSE06": 50, "DD-r²SCAN": 63, "HISS": 64, "r²SCAN": 49}, "Huang_Rhys_factor": {"HSE06": 38.0, "DD-r²SCAN": 29.0, "HISS": 28.0, "r²SCAN": 39.0}}, {"charge": -3, "net_spin_μB": 0, "structure_in_HSE06": "One O lies on a 3-fold site of N, with 2 Si at 1.64 to 1.75 Å and 1 Mg at 1.96 Å. One Mg lies on a 4-fold site of Si, with 3 N at 1.93 to 1.95 Å and 1 O at 1.96 Å. Those two atoms are 1.96 Å apart. Of the host's other atoms, these have drawn together: Si–Si from 2.91 to 2.34 Å.", "relaxation_is_a_rough_one_from_an_extended_curve_in": "r²SCAN", "relaxation_energy_eV": {"HSE06": 1.47, "DD-r²SCAN": 1.6, "HISS": 1.65, "r²SCAN": 1.48}, "phonon_energy_meV": {"HSE06": 55, "DD-r²SCAN": 70, "HISS": 72, "r²SCAN": 53}, "Huang_Rhys_factor": {"HSE06": 25.0, "DD-r²SCAN": 22.0, "HISS": 22.0, "r²SCAN": 25.0}}], "electron_capture": {"reaction": "Mg_Si–O_N(-2) + e⁻ → Mg_Si–O_N(-3)", "centre": "repulsive", "energy_released_eV": {"HSE06": 0.13, "DD-r²SCAN": 0.56, "HISS": 0.28, "r²SCAN": -0.09}, "Marcus's_barrier_eV": {"HSE06": 0.38, "DD-r²SCAN": 0.2, "HISS": 0.32, "r²SCAN": 0.48}, "absorbed_light_that_frees_the_carrier_eV": {"HSE06": 2.16, "DD-r²SCAN": 2.47, "HISS": 2.21, "r²SCAN": 1.94}, "doubts_on_the_cross_section": "A point charge overstates the repulsion of so heavy or weakly screened a carrier.", "direct_multiphonon_cross_section_at_300_K_cm²": {"HSE06": "under 1e-24", "DD-r²SCAN": 6.8e-23, "HISS": "under 1e-24", "r²SCAN": "under 1e-24"}, "in_HSE06": {"coupling_eV_per_u½Å": 0.039, "coupling_taken_at": "Mg_Si–O_N(-3)", "Sommerfeld_factor_at_300_K": 1.1e-05}}, "hole_capture": {"reaction": "Mg_Si–O_N(-3) + h⁺ → Mg_Si–O_N(-2)", "centre": "attractive", "energy_released_eV": {"HSE06": 5.64, "DD-r²SCAN": 6.39, "HISS": 6.34, "r²SCAN": 5.07}, "barrier_rests_on_an_extended_curve_in": "HSE06, DD-r²SCAN and r²SCAN", "barrier_on_the_curves_eV": {"DD-r²SCAN": "over 2.5", "HISS": "over 2.5"}, "Marcus's_barrier_eV": {"HSE06": 2.16, "DD-r²SCAN": "over 2.5", "HISS": "over 2.5", "r²SCAN": 1.57}, "emitted_light_eV": {"HSE06": 3.61, "DD-r²SCAN": 4.48, "HISS": 4.42, "r²SCAN": 3.05}, "its_width_at_0_K_eV": {"HSE06": 0.83, "DD-r²SCAN": 0.88, "HISS": 0.89, "r²SCAN": 0.82}, "doubts_on_the_cross_section": "An attractive centre often captures much faster through its hydrogen-like states.", "direct_multiphonon_cross_section_at_300_K_cm²": {"HSE06": "under 1e-24", "DD-r²SCAN": "under 1e-24", "HISS": "under 1e-24", "r²SCAN": 2.8e-24}, "in_HSE06": {"coupling_eV_per_u½Å": 0.027, "coupling_taken_at": "Mg_Si–O_N(-3)", "Sommerfeld_factor_at_300_K": 62.0}}, "agreement_between_methods": {"the_level_lies": {"in the gap's upper half": "HSE06, DD-r²SCAN and HISS", "outside the gap": "r²SCAN"}, "the_lower_barrier_on_the_curves_is": {"the electron's": "HSE06, DD-r²SCAN, HISS and r²SCAN"}, "the_electron's_capture_is": {"not inverted": "HSE06, DD-r²SCAN, HISS and r²SCAN"}, "the_hole's_capture_is": {"inverted": "HSE06, DD-r²SCAN, HISS and r²SCAN"}, "range_of_λ_among_the_hybrids_as_percent_of_its_mean": 2}, "atoms_in_HSE06": {"orbital_that_takes_the_carrier": "By Löwdin's projections at x = 0.5 and one k-point, which can make like atoms differ, it has 25% on Si2 (mostly p), 21% on Si3 (mostly p), 9% on N5 (mostly p), 8% on N6 (mostly s) and 6% on N8 (mostly s), and 6% on the half of the atoms that is furthest from the defect.", "bonds_and_near_distances_that_change_most_Å_from_-2_to_-3": ["Si3–Si2 2.557 → 2.343", "Si3–N9 1.843 → 1.989", "N4–Si2 1.825 → 1.934", "Si4–N10 1.762 → 1.862", "Si4–N7 1.727 → 1.787", "Si5–N6 1.721 → 1.671"], "columns": "atom | place at x = 0, in Å from the defect's middle | move to x = 1, in Å | moments at x = 0 and 1, in μB | Bader charges likewise", "nearest_atoms": ["O1 | -0.20 -0.96 -0.03 | 0.03 0.01 0.02 | 0.04 0.00 | -1.74 -1.73", "Mg1 | 0.20 0.96 0.03 | 0.00 0.00 0.00 | 0.02 0.00 | 1.71 1.71", "Si1 | -1.76 -1.48 0.01 | 0.03 0.00 0.01 | 0.01 0.00 | 3.22 3.22", "Si2 | 1.31 -1.75 0.20 | 0.08 0.07 0.09 | 0.25 0.00 | 2.88 2.47", "N1 | 1.04 1.52 1.68 | -0.05 0.06 0.00 | 0.01 0.00 | -2.39 -2.39", "N2 | 1.05 1.50 -1.62 | -0.01 0.03 0.00 | 0.00 0.00 | -2.39 -2.39", "N3 | -1.60 1.72 0.02 | 0.00 0.00 0.00 | 0.00 0.00 | -2.38 -2.38", "N4 | 1.33 -2.69 -1.37 | 0.01 0.00 0.01 | 0.00 0.00 | -2.37 -2.36", "N5 | 1.28 -2.88 1.49 | -0.08 -0.05 0.00 | 0.10 0.00 | -2.52 -2.40", "N6 | 2.72 -0.72 -0.02 | 0.04 0.01 -0.15 | 0.07 0.00 | -2.42 -2.44", "Si3 | 1.29 -1.69 2.75 | 0.07 0.09 -0.12 | 0.20 0.00 | 3.00 2.65", "Si4 | 3.47 -0.21 1.46 | -0.21 -0.08 0.00 | 0.03 0.00 | 3.19 3.05", "Si5 | 3.51 -0.22 -1.46 | 0.04 0.02 -0.08 | 0.02 0.00 | 3.18 3.19", "N7 | 3.75 1.50 1.46 | -0.07 -0.05 0.00 | 0.00 0.00 | -2.40 -2.40", "N8 | 2.75 -0.76 2.94 | 0.04 0.01 0.14 | 0.04 0.00 | -2.42 -2.44", "N9 | 1.32 -2.68 4.31 | 0.00 0.01 0.00 | 0.00 0.00 | -2.38 -2.35", "N10 | 5.08 -0.93 1.46 | -0.08 -0.03 0.00 | 0.00 0.00 | -2.39 -2.37"]}, "curves_in_HSE06": {"columns": "x | Q in u½Å | the cell's energy in eV above its own minimum, of Mg_Si–O_N(-2) | of Mg_Si–O_N(-3). Brackets mark a point that the curve leaves out, as one charge's electrons are changing their state there or before it, and a dash one that wasn't obtained.", "points": ["-1.37 | -3.27 | 2.568 | –", "-0.94 | -2.25 | 1.355 | –", "-0.60 | -1.44 | 0.588 | (2.144)", "-0.28 | -0.68 | 0.134 | (1.693)", "0.00 | 0.00 | 0.000 | 1.264", "0.25 | 0.60 | 0.107 | 0.836", "0.50 | 1.19 | 0.437 | 0.422", "0.75 | 1.79 | 1.005 | 0.117", "1.00 | 2.39 | 1.825 | 0.000", "1.28 | 3.06 | 3.062 | 0.174", "1.51 | 3.61 | 4.351 | 0.621", "1.75 | 4.18 | (5.890) | 1.420", "1.99 | 4.76 | – | 2.620"]}, "host_crystal": {"primitive_cell_Å": ["0.0000 0.0000 -2.9061", "3.8027 -6.5865 0.0000", "-7.6055 0.0000 0.0000"], "supercell_matrix": [[0, 2, 1], [0, 1, -1], [-4, -1, 0]], "nearest_image_Å": 13.2, "means_over_directions_in_r²SCAN": {"optical_permittivity": 4.02, "static_permittivity": 7.75, "mean_longitudinal_optical_phonon_meV": 130}, "masses_of_one_band_and_valley_in_HSE06": {"electron": {"density_of_states": 0.71, "harmonic_mean": 0.47}, "hole": {"density_of_states": 1.0, "harmonic_mean": 0.96}}}, "notes_on_the_results": {"notes_with_values_in_HSE06_unless_they_name_another_method": ["Mg_Si–O_N(-2) is never the lowest charge (a negative U), by at least 0.57 eV: -1 and -3 are equal at 5.49 eV from the valence band's edge.", "This Mg_Si–O_N(-3) lies 0.72 eV above the lowest that was found at that charge, and so is metastable. The level between the two charges' lowest states is at 4.92 eV from the valence band's edge.", "In the search for starts this pair at -3 lay above its separated parts at every Fermi level, so there it isn't bound, and would last only while they can't move.", "In r²SCAN the level lies outside the gap, so one of the two charges would give up its carrier to a band."]}, "run_times": ["HSE06 relaxation and search for lower electronic states in our DFT code, 4 runs (168 atoms): 18 to 38 s each on one H100.", "HSE06 in our DFT code: both charges' relaxations, the points of both curves, and the searches for lower electronic states (168 atoms): 159 s on one H100.", "HSE06 relaxation of the perfect supercell, and band edges in the primitive cell, in our DFT code (168 atoms): 12 s on one H200.", "HSE06 electron–phonon couplings with the band edges in our DFT code (168 atoms): 63 s on one H100.", "DD-r²SCAN in our DFT code: both charges' relaxations, the points of both curves, and the searches for lower electronic states (168 atoms): 255 s on one H100.", "DD-r²SCAN relaxation of the perfect supercell, and band edges in the primitive cell, in our DFT code (168 atoms): 16 s on one H200.", "HISS in our DFT code: both charges' relaxations, the points of both curves, and the searches for lower electronic states (168 atoms): 211 s on one H100.", "HISS relaxation of the perfect supercell, and band edges in the primitive cell, in our DFT code (168 atoms): 27 s on one H200.", "r²SCAN in our DFT code: both charges' relaxations, the points of both curves, and the searches for lower electronic states (168 atoms): 845 s on 32 vCPUs (AMD EPYC 9755).", "r²SCAN relaxation of the perfect supercell, and band edges in the primitive cell, in our DFT code (168 atoms): 9 s on 32 vCPUs (AMD EPYC)."]}